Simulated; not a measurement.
{"formula": "Sr2Mn2OSe2F2", "space_group": "I4/mmm", "property": "altermagnetism and spin splitting", "method": {"name": "r²SCAN", "program": "dft", "known_error": "Its classing of a given order agreed with a second analysis for all 137 antiferromagnets in our tests, and r²SCAN overstated the largest splitting by 40% in the one metal that we set against photoemission (Yang et al., arXiv:2405.12575)."}, "notes": ["These values belong to the calculated collinear order, which may well not be the real one, and another order would have others.", "In the calculated order, spins are opposed in all of the Mn–Mn pairs at 2.92 Å and in none at 4.13 Å. The real crystal's pattern can be another.", "A mean splitting is over a k-mesh with points where symmetry allows no splitting, which in our tests made it typically 5% too low, and can hide most of a small one.", "The remaining notes are on the crystal's structure and ground state.", "r²SCAN can choose the wrong magnetic order, or give one to a crystal that really has none."], "caution": "The crystal's structure or ground state is in some doubt; see the notes after the results.", "structure": {"cell": {"a": 4.128, "c": 18.972}, "sites": [["Sr", "4e", 0, 0, 0.1767], ["Mn", "4c", 0, 0.5, 0], ["O", "2a", 0, 0, 0], ["Se", "4e", 0, 0, 0.4002], ["F", "4d", 0, 0.5, 0.25]], "relaxed_in": "r²SCAN", "starting_structure": "a calculated one from the Materials Cloud three-dimensional crystals database, as copied in the data set Massive Atomic Diversity"}, "values": {"is_altermagnet": true, "largest_spin_moment_within_a_sphere_μB": 3.94, "wave_type": "d", "mean_splitting_in_the_top_1_eV_of_filled_states_eV": 0.528, "mean_splitting_in_the_bottom_1_eV_of_empty_states_eV": 0.24, "largest_splitting_in_those_filled_states_eV": 1.122, "is_clearly_below_other_sorts_of_order": false, "best_other_order_less_best_altermagnet_meV_per_magnetic_atom": null}, "ground_state": {"method": "r²SCAN", "program": "dft", "energy_above_hull_meV_per_atom": 0, "magnetic_order": "antiferromagnetic"}, "notes_on_the_results": {"notes": ["It is an altermagnet, of d-wave type. No translation or inversion takes one spin's atoms to the other's, but a fourfold rotation does. So the two spins' bands are split, with a sign that changes across two surfaces through Γ. Of the orders that were searched, the best that isn't an altermagnet came out no higher than it. That compares the best order of each sort on the structure and k-points of the search's rougher runs, and so leaves out what each gains by relaxing. The two oppose about the same shares of the near pairs of spins, so a list of orders by those shares may show them as one. An order that alternates from cell to cell is no altermagnet. For each of the 3 distinct ways to double the cell, the one that is most like this order was also run, with no atom moved from this order's own relaxed structure. The lowest of those, which alternates across the (001) planes, lies within 0.5 meV per Mn of it, which is too close to rank.", "The splittings leave out spin–orbit coupling, and are between each band and the same band of the other spin at its k-point. The largest splitting found in the top 1 eV of the filled states is 1.12 eV, between −1.13 and −0.01 eV from the valence top, at a point near k = (0.5, 0.17, 0.42). Bands are paired in order of energy, which understates a splitting where they cross. Here k is in the reciprocal axes of the conventional cell.", "The remaining notes are on the crystal's structure and ground state.", "Without a U, the gap in r²SCAN of a compound with moments on an open d shell can be several times too narrow."]}, "run_times": {"this_property": ["r²SCAN single point, 2 runs (spin-polarised): 22 s (9 atoms, 200 k-points) and 27 s (18 atoms, 100 k-points) on 4 vCPUs (AMD EPYC).", "r²SCAN single point, 2 runs (18 atoms, 100 k-points, spin-polarised): 12 to 20 s each on 16 vCPUs (AMD EPYC).", "Together these used 12 vCPU-minutes."]}}